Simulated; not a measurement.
{"material": "P6₃/mmc Ho(0001) on Fddd TiGe₂(111)", "family": "joints between two conductors", "design": {"substrate": "TiGe2", "film": "Ho", "fit": 1}, "method": "One abrupt interface between two stoichiometric slabs in vacuum, at 0 K, with the film strained to the substrate. Indices are on the axes of each space group's standard setting. Each crystal was relaxed beforehand in r²SCAN+rVV10 in VASP. The learned potential PET-MAD ranked its faces and endings, and with D3 chose the arrangement, and but for magnetic metals and some other magnets set the film's thinning and inner displacements and each slab's far face, which DFT holds as they are. r²SCAN+rVV10 in our DFT code (PAW, 480 eV, dipole correction) relaxed up to 6 Å on each side of the interface, and the same atoms of each slab alone, for up to three pairs of endings. The values are those of the pair with the highest work of separation less the cost of its two cuts, which is the potential's less what the bare slabs gain in DFT.", "check_against_measurements": {"summary": "The works were compared with published values for 30 pairs. The 6 pairs of solid elements, whose values rest on estimated surface energies, were 0.27 J/m² off (root mean square), but the 24 of a metal on a carbide, nitride or boride, mostly measured as liquid drops and then raised by 28% (the median by which the solid metals' calculated surface energies exceed their liquids' measured surface tensions), were 1.3 J/m² too high on average, and their differences hardly beat predicting none (1.15 against 1.26 J/m²). The work functions of 41 faces, nearly all of elements, were 0.31 eV off, and 0.11 eV too low on average. Works between other compounds, and the distance, are unchecked. About a fifth of the library was added after this comparison: most of its magnets, ordered alloys and semimetals, every crystal of over 24 atoms, and those with Pr, Nd or a noble gas.", "properties": {"work of separation": {"bar": "missed, with an error in a change of 1.18 J/m², against a bar of 0.45 and 1.44 for predicting no change", "least_change_taken_as_resolved": "1.45 J/m²"}, "contact potential": {"bar": "missed, with an error in a change of 0.41 eV, against a bar of 0.30 and 0.82 for predicting no change", "least_change_taken_as_resolved": "0.45 eV"}}}, "known_limit": "Where our DFT code holds a lanthanide's 4f shell in the core, it uses pslibrary's PAW files with an added f projector. That projector was set by agreement with VASP, so a repeat in VASP isn't wholly independent.", "warnings": ["The 4f electrons of Ho are held in the core, as for a trivalent atom, by pslibrary's PAW files with an added f projector that was set by agreement with VASP.", "Nothing tests how far the two crystals would react in time, or whether this interface could be grown. Other faces, endings or oxygen contents can give very different values."], "caution": "Some of these results are doubtful; see the notes after them.", "substrate": {"formula": "TiGe2", "space_group": "Fddd", "lattice_lengths_A": [5.016, 8.589, 8.74], "face": "(111)", "cells_in_the_ending": 1, "outer_planes_before_relaxing": "Ge, Ge at 1.0 Å, Ti at 1.3 Å, Ti at 2.3 Å", "on_the_relaxed_bare_face": "each element's outermost atom lies at a depth of 0.0 Å for Ge and 1.1 Å for Ti", "bare_work_function_eV": 4.46}, "film": {"formula": "Ho", "space_group": "P6_3/mmc", "lattice_lengths_A": [3.595, 3.595, 5.544], "face": "(0001)", "cells_in_the_ending": 1, "outer_planes_before_relaxing": "Ho, Ho at 2.8 Å", "note": "The lattice lengths are the unstrained crystal's, and the bare levels the strained film's.", "bare_work_function_eV": 3.39}, "fit": "11 cells of Ho(0001) on 5 of TiGe₂(111), with [1-100] along [01-1], in 121.3 Å² and 145 atoms; the film is strained by +0.4% and −1.8% in the plane and +0.7% along its normal", "values": {"work_of_separation_J_per_m2": 3.03, "shortest_distance_across_A": 2.81, "contact_potential_eV": -1.07}, "standard_errors": {}, "definitions": {"work_of_separation_J_per_m2": "The energy to part the interface into two relaxed slabs, with the film still strained.", "shortest_distance_across_A": "The shortest distance between an atom of the substrate and one of the film.", "contact_potential_eV": "The film's work function less the substrate's, on the bare faces that join."}, "search": ["the learned potential PET-MAD, with D3's dispersion, relaxed 32 placings, and has a work of separation of 3.02 J/m² for this one", "TiGe₂ ends, before relaxing and in one cell of its face, in Ge, Ge at 1.0 Å, Ti at 1.3 Å, Ti at 2.3 Å", "Ho ends, before relaxing and in one cell of its face, in Ho, Ho at 2.8 Å", "the potential has no spin, and was given Y in place of Ho"], "other_endings": [], "bonding": "shortest distance across 2.81 Å (Ho–Ge, the film's atom first); contacts within 1.17 times their covalent radii and 0.7 Å of both atoms' shortest: Ho–Ge 30.5 per nm² at 2.81–3.57 Å, Ho–Ti 5.8 per nm² at 3.27–3.57 Å", "structure": {"cell_A": [[-3.708, 4.877, 0.0], [-17.448, -9.754, 0.0], [0.0, 0.0, 38.4]], "symbols": "Ge Ge Ti Ti Ge Ge Ge Ge Ti Ti Ge Ge Ge Ge Ti Ti Ge Ge Ge Ge Ti Ti Ge Ge Ge Ge Ti Ti Ge Ge Ge Ge Ti Ti Ge Ge Ge Ge Ti Ti Ge Ge Ge Ge Ti Ti Ge Ge Ge Ge Ti Ti Ge Ge Ge Ge Ti Ti Ge Ge Ge Ge Ti Ti Ge Ge Ge Ge Ti Ti Ge Ge Ge Ge Ti Ti Ge Ge Ge Ge Ti Ti Ge Ge Ge Ge Ti Ti Ge Ge Ho Ho Ho Ho Ho Ho Ho Ho Ho Ho Ho Ho Ho Ho Ho Ho Ho Ho Ho Ho Ho Ho Ho Ho Ho Ho Ho Ho Ho Ho Ho Ho Ho Ho Ho Ho Ho Ho Ho Ho Ho Ho Ho Ho Ho Ho Ho Ho Ho Ho Ho Ho Ho Ho Ho", "substrate_atoms": 90, "positions_from_the_learned_potential_A": [[-14.89, -2.24, 6.93], [-13.45, -4.4, 7.57], [-12.34, -2.05, 8.0], [-11.08, -4.92, 8.88], [-14.8, -2.67, 9.38], [-12.34, -0.67, 10.18], [-12.32, -3.29, 10.53], [-11.12, -6.19, 11.55], [-14.84, -3.93, 11.83], [-12.38, -1.95, 12.77], [-12.47, -4.52, 13.19], [-15.05, -2.79, 14.14], [-9.98, -5.41, 14.53], [-12.57, -3.19, 15.51], [-11.21, -0.95, 15.61], [-15.04, -4.06, 16.74], [-14.7, -1.61, 17.65], [-12.58, -4.43, 17.82], [-9.91, -2.24, 6.93], [-8.48, -4.4, 7.57], [-7.37, -2.05, 8.0], [-9.82, -0.05, 8.88], [-9.83, -2.67, 9.38], [-7.37, -0.67, 10.18], [-7.35, -3.29, 10.53], [-9.86, -1.32, 11.55], [-9.87, -3.93, 11.83], [-7.37, -2.0, 12.79], [-11.19, 0.34, 13.18], [-10.02, -2.74, 14.12], [-8.65, -0.58, 14.5], [-7.51, -3.24, 15.53], [-6.17, -1.04, 15.58], [-10.11, -3.88, 16.59], [-9.91, -1.23, 17.84], [-12.39, -0.63, 18.06], [-4.94, -2.24, 6.93], [-7.21, 0.47, 7.57], [-6.1, 2.83, 8.0], [-4.84, -0.05, 8.88], [-4.85, -2.67, 9.38], [-2.4, -0.67, 10.18], [-6.08, 1.59, 10.53], [-4.89, -1.32, 11.55], [-8.6, 0.95, 11.83], [-6.12, 2.89, 12.77], [-6.19, 0.33, 13.21], [-4.98, -2.78, 14.11], [-3.64, -0.6, 14.64], [-6.19, 1.64, 15.72], [-4.87, 3.87, 15.62], [-8.65, 0.82, 16.57], [-4.66, -1.76, 17.72], [-6.4, 0.15, 17.92], [-3.68, 2.63, 6.93], [-2.24, 0.47, 7.57], [-18.58, -6.93, 8.0], [-21.03, -4.92, 8.88], [-3.59, 2.21, 9.38], [-18.58, -5.55, 10.18], [-18.56, -8.16, 10.53], [-3.62, 3.56, 11.55], [-3.63, 0.95, 11.83], [-18.6, -6.85, 12.75], [-1.26, 0.33, 13.18], [-3.78, 2.07, 14.15], [-19.91, -5.4, 14.42], [-1.31, 1.65, 15.48], [-17.45, -5.87, 15.51], [-3.76, 0.82, 16.81], [-3.14, 3.38, 17.56], [-1.22, 0.51, 17.81], [-16.15, -7.12, 6.93], [-18.42, -4.4, 7.57], [-13.6, -6.93, 8.0], [-16.05, -4.92, 8.88], [-16.06, -7.55, 9.38], [-13.61, -5.55, 10.18], [-17.29, -3.29, 10.53], [-16.1, -6.19, 11.55], [-16.11, -8.81, 11.83], [-13.63, -6.84, 12.77], [-17.41, -4.52, 13.18], [-16.21, -7.61, 14.06], [-14.9, -5.44, 14.58], [-17.47, -3.23, 15.78], [-12.46, -5.87, 15.59], [-16.28, -8.81, 16.48], [-16.11, -6.5, 17.64], [-18.08, -4.94, 17.94], [-11.23, -0.89, 31.47], [-12.03, -2.79, 28.7], [-11.23, -0.9, 25.8], [-12.06, -2.83, 23.07], [-11.01, -1.04, 20.55], [-7.95, -2.22, 31.47], [-8.75, -4.12, 28.7], [-7.96, -2.23, 25.8], [-8.8, -4.07, 22.96], [-7.51, -2.71, 18.44], [-5.12, -0.01, 31.47], [-5.92, -1.91, 28.7], [-5.12, -0.01, 25.8], [-6.0, -2.07, 22.79], [-4.83, -0.29, 20.25], [-8.39, 1.32, 31.47], [-9.19, -0.58, 28.7], [-8.39, 1.32, 25.8], [-9.08, -0.58, 23.15], [-8.32, 0.83, 19.96], [-2.28, 2.21, 31.47], [-3.08, 0.31, 28.7], [-2.29, 2.2, 25.8], [-3.02, 0.29, 23.02], [-2.18, 2.11, 20.0], [-5.56, 3.54, 31.47], [-6.36, 1.64, 28.7], [-5.56, 3.53, 25.8], [-6.33, 1.69, 22.75], [-5.7, 2.9, 19.01], [-16.9, -5.33, 31.47], [-17.7, -7.23, 28.7], [-16.9, -5.33, 25.8], [-17.71, -7.23, 22.98], [-16.63, -5.41, 20.34], [-16.46, -8.87, 31.47], [-3.52, 3.86, 28.7], [-16.46, -8.88, 25.8], [-3.54, 3.82, 22.8], [-16.45, -8.99, 19.78], [-14.06, -3.11, 31.47], [-14.86, -5.01, 28.7], [-14.06, -3.12, 25.8], [-14.78, -5.0, 23.01], [-13.85, -3.09, 20.02], [-13.62, -6.66, 31.47], [-18.13, -3.68, 28.7], [-13.63, -6.66, 25.8], [-18.17, -3.62, 22.79], [-13.6, -6.94, 19.01], [-10.79, -4.44, 31.47], [-11.59, -6.34, 28.7], [-10.79, -4.45, 25.8], [-11.61, -6.38, 22.78], [-10.56, -4.41, 19.93]], "relaxed_positions_A": [[-14.89, -2.24, 6.93], [-13.45, -4.4, 7.57], [-12.34, -2.05, 8.0], [-11.08, -4.92, 8.88], [-14.8, -2.67, 9.38], [-12.34, -0.67, 10.18], [-12.32, -3.29, 10.53], [-11.12, -6.19, 11.55], [-14.84, -3.93, 11.83], [-12.37, -1.95, 12.78], [-12.44, -4.52, 13.2], [-14.98, -2.73, 14.13], [-9.96, -5.35, 14.52], [-12.53, -3.14, 15.53], [-11.17, -0.93, 15.61], [-15.02, -4.07, 16.74], [-14.72, -1.63, 17.64], [-12.57, -4.43, 17.82], [-9.91, -2.24, 6.93], [-8.48, -4.4, 7.57], [-7.37, -2.05, 8.0], [-9.82, -0.05, 8.88], [-9.83, -2.67, 9.38], [-7.37, -0.67, 10.18], [-7.35, -3.29, 10.53], [-9.86, -1.32, 11.55], [-9.87, -3.93, 11.83], [-7.38, -1.99, 12.8], [-11.17, 0.35, 13.21], [-10.0, -2.7, 14.11], [-8.66, -0.51, 14.46], [-7.53, -3.21, 15.56], [-6.19, -1.01, 15.57], [-10.11, -3.85, 16.61], [-9.88, -1.07, 17.89], [-12.39, -0.6, 18.06], [-4.94, -2.24, 6.93], [-7.21, 0.47, 7.57], [-6.1, 2.83, 8.0], [-4.84, -0.05, 8.88], [-4.85, -2.67, 9.38], [-2.4, -0.67, 10.18], [-6.08, 1.59, 10.53], [-4.89, -1.32, 11.55], [-8.6, 0.95, 11.83], [-6.13, 2.91, 12.79], [-6.15, 0.33, 13.21], [-4.97, -2.74, 14.11], [-3.66, -0.51, 14.62], [-6.18, 1.68, 15.69], [-4.87, 3.9, 15.63], [-8.64, 0.84, 16.57], [-4.64, -1.73, 17.72], [-6.37, 0.17, 17.92], [-3.68, 2.63, 6.93], [-2.24, 0.47, 7.57], [-18.58, -6.93, 8.0], [-21.03, -4.92, 8.88], [-3.59, 2.21, 9.38], [-18.58, -5.55, 10.18], [-18.56, -8.16, 10.53], [-3.62, 3.56, 11.55], [-3.63, 0.95, 11.83], [-18.6, -6.85, 12.76], [-1.24, 0.34, 13.21], [-3.74, 2.12, 14.15], [-19.89, -5.35, 14.42], [-1.28, 1.69, 15.5], [-17.42, -5.83, 15.53], [-3.74, 0.85, 16.84], [-3.2, 3.4, 17.59], [-1.23, 0.52, 17.85], [-16.15, -7.12, 6.93], [-18.42, -4.4, 7.57], [-13.6, -6.93, 8.0], [-16.05, -4.92, 8.88], [-16.06, -7.55, 9.38], [-13.61, -5.55, 10.18], [-17.29, -3.29, 10.53], [-16.1, -6.19, 11.55], [-16.11, -8.81, 11.83], [-13.64, -6.84, 12.79], [-17.38, -4.52, 13.19], [-16.19, -7.57, 14.07], [-14.9, -5.36, 14.53], [-17.44, -3.21, 15.67], [-12.45, -5.84, 15.58], [-16.26, -8.79, 16.49], [-16.08, -6.45, 17.64], [-18.19, -5.06, 18.0], [-11.28, -0.86, 31.24], [-12.08, -2.76, 28.46], [-11.28, -0.87, 25.57], [-12.1, -2.83, 22.94], [-11.04, -1.06, 20.52], [-8.0, -2.19, 31.24], [-8.8, -4.09, 28.46], [-8.01, -2.2, 25.57], [-8.84, -4.07, 22.84], [-7.51, -2.65, 18.42], [-5.17, 0.02, 31.24], [-5.97, -1.87, 28.46], [-5.17, 0.02, 25.57], [-6.07, -2.07, 22.64], [-4.78, -0.23, 20.22], [-8.44, 1.36, 31.24], [-9.24, -0.54, 28.46], [-8.44, 1.35, 25.57], [-9.08, -0.57, 23.01], [-8.29, 0.84, 19.94], [-2.33, 2.24, 31.24], [-3.13, 0.34, 28.46], [-2.34, 2.24, 25.57], [-3.06, 0.34, 22.94], [-2.16, 2.17, 19.98], [-5.61, 3.57, 31.24], [-6.41, 1.67, 28.46], [-5.61, 3.57, 25.57], [-6.38, 1.76, 22.64], [-5.71, 2.88, 19.02], [-16.95, -5.3, 31.24], [-17.75, -7.2, 28.46], [-16.95, -5.3, 25.57], [-17.74, -7.2, 22.88], [-16.63, -5.4, 20.32], [-16.51, -8.84, 31.24], [-3.57, 3.89, 28.46], [-16.51, -8.85, 25.57], [-3.59, 3.83, 22.67], [-16.46, -8.94, 19.76], [-14.11, -3.08, 31.24], [-14.91, -4.98, 28.46], [-14.12, -3.09, 25.57], [-14.81, -4.99, 22.93], [-13.88, -3.12, 19.97], [-13.67, -6.63, 31.24], [-18.18, -3.65, 28.46], [-13.68, -6.63, 25.57], [-18.21, -3.59, 22.69], [-13.6, -6.98, 19.0], [-10.84, -4.41, 31.24], [-11.64, -6.31, 28.46], [-10.84, -4.42, 25.57], [-11.64, -6.4, 22.67], [-10.56, -4.47, 19.9]], "largest_force_eV_per_A": 0.04}, "notes_on_the_results": {"warnings": ["The joined cell has rearranged, moving an atom of Ge in TiGe₂ by 1.6 Å and an atom of Ho in Ho by 1.7 Å, and another search could end elsewhere."]}, "run_times": ["structure search with the learned potential PET-MAD and D3 (145 atoms): 245 s on 16 vCPUs (Intel Xeon).", "r²SCAN+rVV10 relaxation of a slab in our DFT code, 3 runs (55 to 145 atoms): 248 to 2,864 s each on 16 vCPUs (Intel Xeon).", "r²SCAN+rVV10 single point of a slab in our DFT code (145 atoms): 214 s on 60 vCPUs (Intel Xeon).", "r²SCAN+rVV10 single point of a slab in our DFT code, 2 runs (55 to 90 atoms): 116 to 196 s each on 16 vCPUs (Intel Xeon)."]}